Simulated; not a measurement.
{"material": "monolayer WS₂ on Os(0001)", "family": "contacts to monolayer semiconductors", "design": {"channel": "WS2", "contact": "Os", "face": null}, "system": "monolayer WS₂ on Os(0001)", "channel": "WS₂", "contact": "Os", "contact_structure": "hcp", "contact_face": "(0001)", "method": "One unstrained sheet on a slab of the contact, relaxed in r²SCAN+rVV10 by our DFT code, with 0.1 eV of Gaussian smearing, from a structure that the learned potential PET-MAD had chosen and relaxed. The free sheet's HSE06 band edges, with spin–orbit shifts from r²SCAN in VASP, are placed by the electrostatic potential at the sheet's innermost atoms. The values are the cells' weighted mean.", "check_against_measurements": {"summary": "Against published spectra of 18 monolayers on clean conductors (such as those of Bruix et al.), hole barriers were 0.20 eV off (root mean square, and 0.64 at worst), and the change from one channel to another 0.13 eV off, while three monolayer transistors' electron barriers (Xing et al. and Liu et al.) were 0.16 to 0.63 eV under the calculated ones. The change from one contact to another is much less sure: in those spectra it was 0.23 eV off, no better than predicting no change (0.20), and in devices, mostly of thicker flakes that were calculated as one sheet, it was 0.34 eV off against 0.42, a gain that rests on one laboratory's series, with only 5 of 14 large calculated changes measured at half their size or more. One more measured contact gave no result, as its relaxation didn't settle. A later comparison, with one spectrum each of MoSSe, WSSe, PtTe₂, phosphorene, arsenene and PbI₂ (such as that of Sakano et al.), was worse: their hole barriers were 0.38 eV off (0.73 for phosphorene), and a change of channel 0.41 eV, against 0.73 for predicting none. Beyond those, only the dichalcogenides of Mo and W, PtSe₂, InSe and GaSe were compared. The other properties, the metallic compounds and most of the other contacts weren't.", "properties": {"electron barrier": {"bar": "missed, with an error of 0.23 eV in a change of contact in spectra, against 0.20 for predicting no change, though it met the bar in devices and, over all the spectra, for a change of channel", "least_change_taken_as_resolved": "0.45 eV"}, "hole barrier": {"bar": "missed, with an error of 0.23 eV in a change of contact in spectra, against 0.20 for predicting no change, though it met the bar in devices and, over all the spectra, for a change of channel", "least_change_taken_as_resolved": "0.45 eV"}}, "failed": {"a barrier's change between two contacts, against spectra": "an error in a change of 0.23 eV, against a bar of 0.40 and 0.20 for predicting no change, though it beat that against devices"}}, "limits": "This is an ideal, clean and static contact to an undoped sheet, unlike a metal that is evaporated straight onto one. The free sheet's edges are moved rigidly, which leaves out the contact's screening of the gap and the mixing of their states. Barriers read from transistors can be far lower. Only Fe, Co and Ni have spin, and no charge density wave is looked for. The sheet can shift one thin slab's work function by up to about 0.3 eV.", "caution": "Some of these results are doubtful; see the notes after them.", "definitions": "The electron barrier is the sheet's conduction edge less the Fermi level, and the hole barrier the Fermi level less its valence edge. The spacing is between the two facing planes of atoms. The work of separation parts the two without letting either relax.", "free_sheet": {"lattice_A": [3.17, 3.17], "ionisation_energy_eV": 5.89, "electron_affinity_eV": 3.823}, "values": {"electron_barrier_eV": 0.688, "hole_barrier_eV": 1.379, "work_function_of_slab_underside_eV": 5.454, "vacuum_level_change_on_adding_sheet_eV": -0.944, "rigid_work_of_separation_J_per_m2": 1.359, "spacing_between_outer_planes_A": 2.352}, "cells": [{"contact_thickness": "5 planes", "contact_strains": [0.0051, 0.0051], "area_A2": 26.1, "weight": 0.5, "values": {"electron_barrier_eV": 0.699, "hole_barrier_eV": 1.367, "work_function_of_slab_underside_eV": 5.453, "vacuum_level_change_on_adding_sheet_eV": -0.938, "rigid_work_of_separation_J_per_m2": 1.4, "spacing_between_outer_planes_A": 2.35}, "largest_force_eV_per_A": 0.008, "structure_from_learned_potential": {"cell_A": [[0.0, 5.49, 0.0], [-4.754, -2.745, 0.0], [0.0, 0.0, 28.078]], "symbols": ["W", "S", "S", "W", "S", "S", "W", "S", "S", "Os", "Os", "Os", "Os", "Os", "Os", "Os", "Os", "Os", "Os", "Os", "Os", "Os", "Os", "Os", "Os", "Os", "Os", "Os", "Os"], "positions_A": [[-7.137, 1.372, 19.47], [-7.136, 3.178, 21.078], [-7.137, 3.285, 17.939], [-3.967, 1.373, 19.531], [-3.944, 3.216, 21.078], [-4.036, 3.159, 17.939], [-5.551, 4.117, 19.531], [-5.573, 5.96, 21.078], [-5.48, 5.908, 17.94], [-0.066, 2.778, 15.553], [-2.374, 1.3, 15.554], [0.062, 0.042, 15.553], [-2.375, -1.372, 15.477], [-3.962, -1.372, 13.443], [-1.585, 0.0, 13.443], [-3.962, 1.372, 13.443], [-1.585, 2.745, 13.443], [0.0, 2.745, 11.263], [-2.377, 1.372, 11.263], [0.0, 0.0, 11.263], [-2.377, -1.372, 11.263], [-3.962, -1.372, 9.083], [-1.585, 0.0, 9.083], [-3.962, 1.372, 9.083], [-1.585, 2.745, 9.083], [0.0, 2.745, 7.0], [-2.377, 1.372, 7.0], [0.0, 0.0, 7.0], [-2.377, -1.372, 7.0]]}, "structure_after_dft": {"cell_A": [[0.0, 5.49, 0.0], [-4.754, -2.745, 0.0], [0.0, 0.0, 28.078]], "symbols": ["W", "S", "S", "W", "S", "S", "W", "S", "S", "Os", "Os", "Os", "Os", "Os", "Os", "Os", "Os", "Os", "Os", "Os", "Os", "Os", "Os", "Os", "Os", "Os", "Os", "Os", "Os"], "positions_A": [[-7.132, 1.373, 19.392], [-7.132, 3.169, 21.02], [-7.135, 3.308, 17.872], [-3.962, 1.373, 19.491], [-3.933, 3.219, 21.02], [-4.051, 3.147, 17.872], [-5.547, 4.118, 19.492], [-5.575, 5.965, 21.02], [-5.454, 5.898, 17.872], [-0.082, 2.772, 15.541], [-2.36, 1.288, 15.542], [0.064, 0.057, 15.541], [-2.377, -1.372, 15.464], [-3.962, -1.372, 13.449], [-1.585, 0.0, 13.449], [-3.962, 1.372, 13.449], [-1.585, 2.745, 13.449], [0.0, 2.745, 11.275], [-2.377, 1.372, 11.275], [0.0, 0.0, 11.275], [-2.377, -1.372, 11.275], [-3.962, -1.372, 9.101], [-1.585, 0.0, 9.101], [-3.962, 1.372, 9.101], [-1.585, 2.745, 9.101], [0.0, 2.745, 7.043], [-2.377, 1.372, 7.043], [0.0, 0.0, 7.043], [-2.377, -1.372, 7.043]]}}, {"contact_thickness": "6 planes", "contact_strains": [0.0051, 0.0051], "area_A2": 26.1, "weight": 0.5, "values": {"electron_barrier_eV": 0.676, "hole_barrier_eV": 1.39, "work_function_of_slab_underside_eV": 5.455, "vacuum_level_change_on_adding_sheet_eV": -0.95, "rigid_work_of_separation_J_per_m2": 1.319, "spacing_between_outer_planes_A": 2.354}, "largest_force_eV_per_A": 0.014, "structure_from_learned_potential": {"cell_A": [[0.0, 5.49, 0.0], [-4.754, -2.745, 0.0], [0.0, 0.0, 30.241]], "symbols": ["W", "S", "S", "W", "S", "S", "W", "S", "S", "Os", "Os", "Os", "Os", "Os", "Os", "Os", "Os", "Os", "Os", "Os", "Os", "Os", "Os", "Os", "Os", "Os", "Os", "Os", "Os", "Os", "Os", "Os", "Os"], "positions_A": [[-7.928, 2.744, 21.694], [-7.95, 4.587, 23.241], [-7.857, 4.535, 20.102], [-4.76, 2.744, 21.633], [-4.758, 4.55, 23.24], [-4.76, 4.657, 20.101], [-6.344, 5.49, 21.694], [-6.321, 7.333, 23.241], [-6.413, 7.276, 20.101], [0.004, 2.672, 17.716], [-2.443, 1.406, 17.715], [0.002, 0.001, 17.638], [-2.315, -1.33, 17.714], [-3.962, -1.372, 15.605], [-1.585, 0.0, 15.605], [-3.962, 1.372, 15.605], [-1.585, 2.745, 15.605], [0.0, 2.745, 13.422], [-2.377, 1.372, 13.422], [0.0, 0.0, 13.422], [-2.377, -1.372, 13.422], [-3.962, -1.372, 11.266], [-1.585, 0.0, 11.266], [-3.962, 1.372, 11.266], [-1.585, 2.745, 11.266], [0.0, 2.745, 9.082], [-2.377, 1.372, 9.082], [0.0, 0.0, 9.082], [-2.377, -1.372, 9.082], [-3.962, -1.372, 7.0], [-1.585, 0.0, 7.0], [-3.962, 1.372, 7.0], [-1.585, 2.745, 7.0]]}, "structure_after_dft": {"cell_A": [[0.0, 5.49, 0.0], [-4.754, -2.745, 0.0], [0.0, 0.0, 30.241]], "symbols": ["W", "S", "S", "W", "S", "S", "W", "S", "S", "Os", "Os", "Os", "Os", "Os", "Os", "Os", "Os", "Os", "Os", "Os", "Os", "Os", "Os", "Os", "Os", "Os", "Os", "Os", "Os", "Os", "Os", "Os", "Os"], "positions_A": [[-7.923, 2.746, 21.642], [-7.95, 4.59, 23.176], [-7.833, 4.53, 20.027], [-4.754, 2.746, 21.553], [-4.753, 4.545, 23.176], [-4.759, 4.676, 20.027], [-6.339, 5.491, 21.646], [-6.313, 7.337, 23.176], [-6.423, 7.265, 20.027], [0.013, 2.662, 17.689], [-2.455, 1.402, 17.689], [-0.0, -0.0, 17.623], [-2.312, -1.32, 17.689], [-3.962, -1.372, 15.595], [-1.585, 0.0, 15.595], [-3.962, 1.372, 15.595], [-1.585, 2.745, 15.595], [0.0, 2.745, 13.455], [-2.377, 1.372, 13.455], [0.0, 0.0, 13.455], [-2.377, -1.372, 13.455], [-3.962, -1.372, 11.263], [-1.585, 0.0, 11.263], [-3.962, 1.372, 11.263], [-1.585, 2.745, 11.263], [0.0, 2.745, 9.119], [-2.377, 1.372, 9.119], [0.0, 0.0, 9.119], [-2.377, -1.372, 9.119], [-3.962, -1.372, 7.053], [-1.585, 0.0, 7.053], [-3.962, 1.372, 7.053], [-1.585, 2.745, 7.053]]}}], "notes_on_the_results": {"notes": ["the sheet is chemically bound, by over 1 J/m², so mixed states may lie in its gap, and the barriers only say where the free sheet's edges would lie"]}, "run_times": ["starting structure from the learned potential PET-MAD, 2 runs (29 to 33 atoms): 26 to 33 s each on 16 vCPUs (AMD EPYC, Intel Xeon).", "r²SCAN+rVV10 relaxation in our DFT code, 2 runs (29 to 33 atoms): 82 to 95 s each on 16 vCPUs (AMD EPYC).", "r²SCAN+rVV10 single point in our DFT code, 2 runs (29 to 33 atoms): 102 to 176 s each on 16 vCPUs (AMD EPYC, Intel Xeon).", "r²SCAN+rVV10 single points on the whole and its two parts in our DFT code (29 atoms): 63 s on 16 vCPUs (AMD EPYC).", "r²SCAN+rVV10 single points on the whole and its two parts in our DFT code (33 atoms): 51 s on 16 vCPUs (AMD EPYC)."]}